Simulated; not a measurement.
{"formula": "Cs2ZnCl4", "space_group": "Pnma", "property": "electric field gradients and quadrupole couplings", "method": {"name": "r²SCAN+rVV10", "program": "dft", "known_error": "In our tests on 74 crystals, 83 quadrupole couplings of various elements lay typically 10% from the measured ones, and within 25% four times in five, though small ones can be far off."}, "notes": ["The gradients are for atoms at rest. Vzz is the tensor's principal value of largest size. A coupling is the size of eQVzz/h, for the isotope's tabulated quadrupole moment Q (Stone, IAEA, INDC(NDS)-0833, 2021). A site's number counts its element's sites in the structure's order.", "The remaining notes are on the crystal's structure and ground state.", "The gap of a halide in r²SCAN+rVV10 is typically 25 to 35% too narrow, by our tests."], "caution": "The crystal's structure or ground state is in some doubt; see the notes after the results.", "values": {"sites": {"Cs1": {"Vzz_1e21_V_per_m2": -4.26, "asymmetry": 0.54, "isotope": "133Cs", "quadrupole_coupling_size_MHz": 0.354, "highest_NQR_line_MHz": 0.073}, "Cs2": {"Vzz_1e21_V_per_m2": 2.31, "asymmetry": 0.54, "isotope": "133Cs", "quadrupole_coupling_size_MHz": 0.192, "highest_NQR_line_MHz": 0.04}, "Zn": {"Vzz_1e21_V_per_m2": 0.78, "asymmetry": 0.11, "isotope": "67Zn", "quadrupole_coupling_size_MHz": 2.3, "highest_NQR_line_MHz": 0.688}, "Cl1": {"Vzz_1e21_V_per_m2": 9.81, "asymmetry": 0.09, "Vzz_axis": "towards a neighbouring Zn", "isotope": "35Cl", "quadrupole_coupling_size_MHz": 19.4, "highest_NQR_line_MHz": 9.7}, "Cl2": {"Vzz_1e21_V_per_m2": 10.2, "asymmetry": 0.0, "Vzz_axis": "towards a neighbouring Zn", "isotope": "35Cl", "quadrupole_coupling_size_MHz": 20.1, "highest_NQR_line_MHz": 10.1}, "Cl3": {"Vzz_1e21_V_per_m2": 9.41, "asymmetry": 0.03, "Vzz_axis": "towards a neighbouring Zn", "isotope": "35Cl", "quadrupole_coupling_size_MHz": 18.6, "highest_NQR_line_MHz": 9.3}}}, "structure": {"cell": {"a": 9.736, "b": 7.266, "c": 12.682}, "sites": [["Cs", "4c", 0.0255, 0.25, 0.1695], ["Cs", "4c", 0.3592, 0.25, 0.8978], ["Zn", "4c", 0.2613, 0.25, 0.5793], ["Cl", "4c", 0.1891, 0.25, 0.41], ["Cl", "4c", 0.4914, 0.25, 0.6046], ["Cl", "8d", 0.1699, -0.0028, 0.6544]], "relaxed_in": "r²SCAN+rVV10", "starting_structure": "a calculated one from the Materials Project"}, "ground_state": {"method": "r²SCAN+rVV10", "program": "dft", "energy_above_hull_meV_per_atom": 0, "magnetic_order": "none"}, "notes_on_the_results": {"notes": ["By Löwdin's projections, Cl1's p orbital along the axis of Vzz holds 1.78 electrons, and the two across it 1.89 each on average; Cl2's p orbital along the axis of Vzz holds 1.78 electrons, and the two across it 1.89 each on average; Cl3's p orbital along the axis of Vzz holds 1.78 electrons, and the two across it 1.88 each on average. These counts move charge from anions to cations, so they compare only between sites with like neighbours, and to about 0.03 electron. In our tests an imbalance of under 0.2 electron followed the gradient poorly.", "The remaining notes are on the crystal's structure and ground state.", "Learned potentials relaxed some other structures of this formula and put them higher, and DFT didn't calculate them, so one may still be lower."]}, "run_times": {"this_property": ["r²SCAN+rVV10 single point with electric field gradients (28 atoms, 54 k-points): 17 s on 16 vCPUs (AMD EPYC).", "r²SCAN+rVV10 single point (28 atoms, 54 k-points): 48 s on 16 vCPUs (AMD EPYC).", "Together these used 17 vCPU-minutes."]}}